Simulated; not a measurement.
{"series": "Ir adatoms on faces of Fe", "what_changes": "the face", "about": "These values are gathered from the members' own records, and the series may have further members that aren't given here. A pair of members is compared in the methods that have both. The methods disagree on it if two put it in opposite orders, each by more than any stated margin, and it's otherwise too close to tell if one is within that margin. Signs are counted likewise. A percentage is null where the mean size is within the margin. Agreement between methods doesn't show that they're right.", "quantities": [{"quantity": "adsorption energy, in eV", "methods_and_checks": ["Plane-wave PAW in the DFT code. Sites and paths were searched on a learned potential that was corrected to each member's first method, and were converged in every semilocal one, while any hybrid's values are single points. An adsorption energy is from the clean slab and the free atom, and is negative where the atom binds. Against 26 measured adsorption energies of metal atoms, nearly all on metals, r²SCAN+rVV10's median error is 26% (0.53 eV; always guessing the measured median gives 15%), and it binds too strongly in 21. That misses our mark of 10%."], "members": [{"member": "Fe(100)", "RPBE": -6.368, "r²SCAN+rVV10": -7.246}, {"member": "Fe(110)", "RPBE": -5.89, "r²SCAN+rVV10": -6.95}], "agreement": {"margin": 0.02, "r²SCAN+rVV10 against RPBE": {"on_each_member's_sign": {"agree": 2, "disagree": 0}, "on_each_pair's_order": {"agree": 1, "disagree": 0}, "mean_difference": -0.969, "mean_absolute_difference_as_percent_of_the_mean_size": 15.8, "mean_absolute_difference_in_changes_between_members_as_percent_of_their_mean_size": 38.1}}}]}